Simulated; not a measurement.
{"stack_from_the_bottom_up": "Al3Sc(111) | 1 atomic plane of TiN(001) | Al3Sc(111)", "subject": "The electrical resistance and the adhesion of a thin crystalline layer between two conductors, as at the floor of a via in a chip's wiring.", "series": ["Conductors on both sides of 1 atomic plane of TiN(001) (what changes is the conductor, and with it the match of the lattices)", "Films of TiN(001) between two crystals of Al3Sc(111) (what changes is the film's thickness)"], "method": {"structure": "Plane-wave PAW r²SCAN in our DFT code, at 0 K, with a smooth cutoff centred on 510 eV and no spin–orbit coupling. The slab has 140 atoms and 88 Å², with vacuum beyond it and a dipole correction. Its crystals share one plane lattice, at which each bulk was relaxed along the normal. Each lead's outer planes keep that bulk's spacing, and the upper ones move as one block. The rest was relaxed with 10 k-points in the plane and 0.2 eV of Gaussian smearing, without spin.", "search": "The learned potentials PET-MAD-XS and PET-MAD proposed forms, in 360 relaxations and short anneals. Those varied each crystal's translation and twin, and the number of each lead's atoms at its face (by whole formula units), which come from or go to its bulk. 2 of 2 independent searches ended within 0.01 J/m² of PET-MAD's lowest. r²SCAN relaxed 6 forms, and the lowest that kept both leads' crystals whole is given, whose start PET-MAD had put 0.03 J/m² over its own. The faces, their terminations and orientation, and the repeat were chosen, and not searched. The interfaces were kept sharp, so mixing and reaction weren't tried.", "resistance": "Landauer transmission at zero bias between two semi-infinite perfect crystals, from plane-wave PAW DFT in our DFT code, in r²SCAN, PBEsol and LAK (the meta-GGA of Lebeda, Aschebrock and Kümmel), all on one structure. The junction's potential comes from a slab of 236 atoms, with about 15 Å or more of each crystal, k-points that span 38 Å or more, a Gaussian smearing of 0.1 eV and no search for lower electronic states. Each crystal's potential comes from a bulk run of its own. The plane waves fade out smoothly around 510 eV in r²SCAN, 480 eV in PBEsol and 570 eV in LAK. The conductance per area, G, is averaged over the electrons' energies at 300 K, with the atoms at rest, and is summed over 566 inequivalent k-points in r²SCAN, which the program refined. With G₁ and G₂ the perfect crystals' ballistic conductances, the specific resistance is 1/G − (1/G₁ + 1/G₂)/2, a formula that takes the arriving electrons' directions to be randomised. 1 fΩ m² is 10⁻¹⁵ Ω m².", "adhesion": "The work of adhesion parts two materials. A bare lead is left with a perfect, pure face, for which any atoms come from or go to its bulk, and a film stays on its other side. The stack has the same layers from both ends, so only its upper side was parted. Each half keeps the stack's plane lattice, and was shaken and relaxed by r²SCAN, with no search for reconstructions. The energies are single points with 22 k-points and 0.15 eV of smearing, extrapolated to none, each with a search for lower electronic states, which tries other magnetic orders in r²SCAN only. PBEsol and RPBE use r²SCAN's structures, scaled evenly to their own mean volume of the two leads."}, "checks_and_errors": {"resistance": "This method missed its lab check. On sharp joins of 27 pairs of elemental metals, the main method differed from the resistances measured in cold, mostly sputtered multilayers by a factor of 1.8 on average, with 16 too high, and several off by over threefold. A magnet counted by a quarter of the sum of its two spins' resistances. Without the 4 pairs that mix most in those samples the mean factor was 1.6. Where two pairs' measurements differ by over 75%, it ordered them rightly 83% of the time. Through a layer of h-BN it was many orders of magnitude under the one measurement, whose transferred sheet may not have been in clean contact. We found no usable measurement for a conducting liner, a residue or a compound's join. As a second code, SIESTA with TBtrans repeated 88 of our smaller junctions in PBEsol, on the same structures and by the same formula. Of those, 53 had a liner or residue, and 81 were drawn at random. It gave no result on 2 more. It hadn't finished 2 more. Our DFT code's whole resistance differed from SIESTA's by a median 1.9%, and by at most 17%.", "adhesion": "Works of adhesion missed our lab check, on 12 similar pairs, nearly all with Cu. Clean cells at 0 K differed from the measurements, most of which were made hot, by 99% of their size on average (10 too high).", "our_tests_of_these_stacks": "In 12 stacks, longer leads with refined k-points moved the resistance by under 4%, but by 9% through graphene. In eight, denser k-points moved the work by under 1%. Relaxing 4 Å more of each lead moved the work by up to 3%, and the resistance by up to 4% in six joins and by 5, 9 and 21% through three crystalline films. In 11 such stacks drawn at random, a search of twice the effort from another seed found a form over 0.01 J/m² lower once, by 0.08 J/m². The match matters more: Mo(001) | TiN(001) | Mo(001) had about three times the resistance and twice the adhesion with Mo[100] along TiN[110], atom for atom, as with their cube axes aligned, at 8:9 cells. ", "limits": "The film has no vacancies or grain boundaries, and its atoms are at rest, so it lacks a real film's own resistivity, and its resistance needn't rise with its thickness. A real liner is often amorphous, off its formula or oxidised. A small repeat has no widely spaced misfit dislocations, and fixes the crystals' orientation and strain."}, "layers_in_r²SCAN": {"lower Al3Sc": {"crystal": "L12", "surface_cells": 3, "principal_strains_in_the_plane_percent": [1.2, -0.1], "strain_along_the_normal_percent": -0.2}, "TiN": {"crystal": "rock salt", "surface_cells": 10, "principal_strains_in_the_plane_percent": [0.2, -2.3], "height_from_its_lowest_atom_to_its_highest_A": 0.76, "mean_and_largest_distance_of_an_atom_from_its_crystal's_site_A": [0.23, 0.41], "least_angle_between_its_closest_rows_of_metal_atoms_and_those_of_the_crystal_below_deg": 0}, "upper Al3Sc": {"crystal": "L12", "surface_cells": 3, "principal_strains_in_the_plane_percent": [1.2, -0.1], "strain_along_the_normal_percent": -0.2, "least_angle_between_its_closest_rows_of_metal_atoms_and_those_of_the_crystal_below_deg": 0, "orientation": "the lower lead's"}, "atoms_added_to_the_lower_and_the_upper_lead's_perfect_face": [0, 0]}, "resistance": {"by_method": {"r²SCAN": {"specific_resistance_fOhm_m2": 1.72, "conductance_per_fOhm_m2": 0.2802, "perfect_crystal's_ballistic_conductance_per_fOhm_m2": 0.542, "percent_of_channels_reflected": 48.3, "program's_estimate_of_the_k_sum's_error_in_the_conductance_percent": 0.5}, "PBEsol": {"specific_resistance_fOhm_m2": 1.67, "conductance_per_fOhm_m2": 0.2852, "perfect_crystal's_ballistic_conductance_per_fOhm_m2": 0.545, "percent_of_channels_reflected": 47.7, "program's_estimate_of_the_k_sum's_error_in_the_conductance_percent": 0.5}, "LAK": {"specific_resistance_fOhm_m2": 1.78, "conductance_per_fOhm_m2": 0.2761, "perfect_crystal's_ballistic_conductance_per_fOhm_m2": 0.542, "percent_of_channels_reflected": 49.0, "program's_estimate_of_the_k_sum's_error_in_the_conductance_percent": 0.5}}, "range_across_methods_as_percent_of_their_mean": 6.0, "what_it_adds_to_a_via_of_10_by_10_nm_in_r²SCAN_ohm": 17.2}, "adhesion": {"TiN | upper Al3Sc": {"work_of_adhesion_J_m2": {"r²SCAN": 1.65, "PBEsol": 1.81, "RPBE": 1.24}, "work_functions_of_the_parted_faces_in_r²SCAN_eV": {"lower half": 3.41, "upper half": 4.31}}}, "other_low_forms": [{"r²SCAN_energy_over_the_given_form_J_m2": 0.021, "r²SCAN_specific_resistance_fOhm_m2": 1.71}], "with_copper_for_comparison": {"Cu(111) | 1 atomic plane of TiN(001) | Cu(111)": {"specific_resistance_fOhm_m2": {"r²SCAN": 0.858, "PBEsol": 0.84, "LAK": 0.889}, "least_work_of_adhesion_J_m2": {"r²SCAN": 1.67, "PBEsol": 1.84, "RPBE": 1.1}}}, "bonds_and_charges_in_r²SCAN": {"lower Al3Sc | TiN": {"spacing_of_the_two_first_layers_A": 2.58, "their_ranges_of_heights_A": [0.68, 0.76], "pairs_of_the_two_materials": {"Al-N": {"shortest_A": 2.01, "within_2.3_A": {"per_nm2": 2.3, "mean_A": 2.04}}, "Al-Ti": {"shortest_A": 2.71, "within_3.19_A": {"per_nm2": 18.2, "mean_A": 2.95}}, "Sc-N": {"shortest_A": 2.2, "within_2.59_A": {"per_nm2": 3.4, "mean_A": 2.26}}, "Sc-Ti": {"shortest_A": 3.12, "within_3.48_A": {"per_nm2": 9.1, "mean_A": 3.19}}}, "atoms_at_the_interface": {"lower Al3Sc": {"Al": {"atoms": 9, "mean_bader_charge_e": -0.36}, "Sc": {"atoms": 3, "mean_bader_charge_e": 1.4}}, "TiN": {"Ti": {"atoms": 10, "mean_bader_charge_e": 1.58}, "N": {"atoms": 10, "mean_bader_charge_e": -1.84}}}}, "TiN | upper Al3Sc": {"spacing_of_the_two_first_layers_A": 2.58, "their_ranges_of_heights_A": [0.76, 0.68], "pairs_of_the_two_materials": {"N-Al": {"shortest_A": 2.01, "within_2.3_A": {"per_nm2": 2.3, "mean_A": 2.04}}, "N-Sc": {"shortest_A": 2.2, "within_2.59_A": {"per_nm2": 3.4, "mean_A": 2.26}}, "Ti-Al": {"shortest_A": 2.71, "within_3.19_A": {"per_nm2": 18.2, "mean_A": 2.95}}, "Ti-Sc": {"shortest_A": 3.12, "within_3.48_A": {"per_nm2": 9.1, "mean_A": 3.19}}}, "atoms_at_the_interface": {"TiN": {"Ti": {"atoms": 10, "mean_bader_charge_e": 1.58}, "N": {"atoms": 10, "mean_bader_charge_e": -1.84}}, "upper Al3Sc": {"Sc": {"atoms": 3, "mean_bader_charge_e": 1.4}, "Al": {"atoms": 9, "mean_bader_charge_e": -0.36}}}}, "the leads' deeper relaxed planes": {"lower Al3Sc": {"Al": {"atoms": 18, "mean_bader_charge_e": -0.42}, "Sc": {"atoms": 6, "mean_bader_charge_e": 1.28}}, "upper Al3Sc": {"Sc": {"atoms": 6, "mean_bader_charge_e": 1.28}, "Al": {"atoms": 18, "mean_bader_charge_e": -0.42}}}, "net_bader_charge_e_per_nm2": {"lower Al3Sc": 1.5, "TiN": -3.0, "upper Al3Sc": 1.5}}, "structure": {"about": "The relaxed slab. Its first 24 atoms and its next 24 are perfect crystal, which the lower and the upper lead continue.", "cell_A": [[5.848, 0.0, 0.0], [-2.924, 14.9978, 0.0], [0.0, 0.0, 38.0]], "atoms_A": [["Al", -1.462, 9.168, 8.855], ["Al", 1.462, 14.167, 8.855], ["Al", 1.462, 4.169, 8.855], ["Al", 2.924, 6.668, 8.855], ["Al", 0.0, 11.667, 8.855], ["Al", 0.0, 1.669, 8.855], ["Al", 1.462, 9.168, 8.855], ["Al", -1.462, 14.167, 8.855], ["Al", 4.386, 4.169, 8.855], ["Sc", 0.0, 6.668, 8.855], ["Sc", 2.924, 11.667, 8.855], ["Sc", 2.924, 1.669, 8.855], ["Al", 1.462, 10.835, 6.5], ["Al", 1.462, 0.836, 6.5], ["Al", 4.386, 5.836, 6.5], ["Al", 0.0, 8.335, 6.5], ["Al", 2.924, 13.334, 6.5], ["Al", 2.924, 3.336, 6.5], ["Al", -1.462, 10.835, 6.5], ["Al", 4.386, 0.836, 6.5], ["Al", 1.462, 5.836, 6.5], ["Sc", 2.924, 8.335, 6.5], ["Sc", 0.0, 13.334, 6.5], ["Sc", 0.0, 3.336, 6.5], ["Sc", 2.93, 14.359, 28.328], ["Sc", 2.93, 4.36, 28.328], ["Sc", 0.006, 9.359, 28.328], ["Al", 1.468, 1.86, 28.328], ["Al", 4.392, 6.86, 28.328], ["Al", 1.468, 11.859, 28.328], ["Al", 0.006, 14.359, 28.328], ["Al", 0.006, 4.36, 28.328], ["Al", 2.93, 9.359, 28.328], ["Al", 4.392, 1.86, 28.328], ["Al", 1.468, 6.86, 28.328], ["Al", -1.456, 11.859, 28.328], ["Sc", 0.006, 12.692, 30.682], ["Sc", 0.006, 2.693, 30.682], ["Sc", 2.93, 7.692, 30.682], ["Al", 4.392, 0.193, 30.682], ["Al", 1.468, 5.193, 30.682], ["Al", -1.456, 10.192, 30.682], ["Al", 2.93, 12.692, 30.682], ["Al", 2.93, 2.693, 30.682], ["Al", 0.006, 7.692, 30.682], ["Al", 1.468, 0.193, 30.682], ["Al", 4.392, 5.193, 30.682], ["Al", 1.468, 10.192, 30.682], ["Al", 1.488, 4.059, 15.934], ["Al", -1.402, 9.299, 16.037], ["Al", 1.56, 14.212, 15.648], ["Al", 0.002, 1.623, 16.12], ["Al", 2.927, 6.601, 16.326], ["Al", 0.004, 11.946, 16.3], ["Al", 4.365, 4.059, 15.936], ["Al", 1.406, 9.301, 16.036], ["Al", -1.556, 14.214, 15.648], ["Sc", 2.926, 1.47, 16.131], ["Sc", 0.003, 6.638, 16.064], ["Sc", 2.927, 11.81, 15.986], ["Al", 4.383, 5.822, 13.652], ["Al", 1.458, 10.806, 13.609], ["Al", 1.466, 0.858, 13.554], ["Al", 2.926, 3.302, 13.664], ["Al", 0.002, 8.341, 13.67], ["Al", 2.926, 13.285, 13.487], ["Al", 1.47, 5.822, 13.653], ["Al", -1.453, 10.806, 13.609], ["Al", 4.386, 0.858, 13.554], ["Sc", 0.003, 3.349, 13.551], ["Sc", 2.927, 8.311, 13.685], ["Sc", 0.002, 13.288, 13.514], ["Al", 1.465, 7.5, 11.25], ["Al", -1.463, 12.484, 11.191], ["Al", 4.387, 2.513, 11.207], ["Al", 0.002, 5.029, 11.243], ["Al", 2.925, 9.992, 11.261], ["Al", 2.925, 0.015, 11.208], ["Al", -1.461, 7.499, 11.251], ["Al", 1.466, 12.484, 11.192], ["Al", 1.464, 2.512, 11.207], ["Sc", 2.926, 5.001, 11.269], ["Sc", 0.002, 9.986, 11.248], ["Sc", 0.001, 0.008, 11.207], ["Ti", 1.444, 8.015, 18.589], ["Ti", -1.438, 8.016, 18.591], ["Ti", 1.468, 10.954, 18.619], ["Ti", -1.461, 10.956, 18.618], ["Ti", 1.472, 13.969, 18.349], ["Ti", -1.453, 13.979, 18.35], ["Ti", 4.382, 2.06, 18.831], ["Ti", 1.461, 2.052, 18.831], ["Ti", 4.386, 5.076, 18.561], ["Ti", 1.468, 5.075, 18.561], ["N", 0.003, 9.498, 18.916], ["N", 2.928, 9.448, 18.841], ["N", 0.005, 12.477, 18.302], ["N", 2.928, 12.368, 18.209], ["N", 2.926, 0.717, 18.275], ["N", 0.005, 0.315, 18.906], ["N", 2.926, 3.662, 18.97], ["N", 0.002, 3.553, 18.877], ["N", 2.927, 6.582, 18.339], ["N", 0.003, 6.532, 18.263], ["Sc", 2.928, 4.221, 21.193], ["Sc", 0.004, 9.393, 21.116], ["Sc", 2.929, 14.562, 21.049], ["Al", 4.448, 6.731, 21.144], ["Al", 1.489, 11.972, 21.243], ["Al", 1.562, 1.818, 21.533], ["Al", 0.002, 4.084, 20.878], ["Al", 2.927, 9.429, 20.854], ["Al", 0.004, 14.409, 21.058], ["Al", 1.408, 6.732, 21.144], ["Al", -1.481, 11.973, 21.245], ["Al", 4.294, 1.82, 21.533], ["Sc", 0.004, 2.743, 23.666], ["Sc", 2.927, 7.72, 23.495], ["Sc", 0.004, 12.682, 23.629], ["Al", 1.459, 5.224, 23.572], ["Al", -1.464, 10.208, 23.527], ["Al", 4.392, 0.175, 23.627], ["Al", 2.928, 2.746, 23.694], ["Al", 0.004, 7.69, 23.51], ["Al", 2.928, 12.728, 23.516], ["Al", 4.397, 5.224, 23.572], ["Al", 1.472, 10.208, 23.528], ["Al", 1.465, 0.175, 23.627], ["Sc", 2.929, 1.024, 25.974], ["Sc", 0.005, 6.043, 25.934], ["Sc", 2.929, 11.028, 25.912], ["Al", 4.388, 3.545, 25.99], ["Al", 1.467, 8.53, 25.93], ["Al", -1.458, 13.517, 25.975], ["Al", 0.005, 1.016, 25.973], ["Al", 2.929, 6.037, 25.92], ["Al", 0.005, 11.0, 25.938], ["Al", 1.469, 3.545, 25.99], ["Al", -1.459, 8.53, 25.932], ["Al", 1.467, 13.516, 25.974]]}, "run_times": ["r²SCAN relaxation of a bulk crystal, in our DFT code (4 atoms): 11 s on 16 vCPUs (AMD EPYC).", "r²SCAN relaxation of a bulk crystal, in our DFT code (2 atoms): 6 s on 8 vCPUs (AMD EPYC).", "r²SCAN relaxation of the bulk crystals on their common plane lattice, in our DFT code (4 atoms): 111 s on 16 vCPUs (AMD EPYC).", "search for the stack's forms with the learned potentials PET-MAD-XS and PET-MAD, 2 runs (140 atoms): 694 to 797 s each on 16 vCPUs (AMD EPYC).", "r²SCAN relaxation of the stack, in our DFT code, 6 runs (140 atoms): 18 to 27 s each on one H100.", "r²SCAN single point, in our DFT code, 2 runs (140 atoms): 58 s each on one H100.", "r²SCAN relaxation of one of the parted halves, in our DFT code, 2 runs (60 to 80 atoms): 48 to 95 s each on 16 vCPUs (AMD EPYC).", "r²SCAN single point, in our DFT code, 2 runs (60 to 80 atoms): 771 to 1,018 s each on 16 vCPUs (Intel Xeon).", "PBEsol relaxation of a bulk crystal, in our DFT code (4 atoms): 15 s on 16 vCPUs (AMD EPYC).", "PBEsol single point, in our DFT code, 2 runs (60 to 80 atoms): 274 to 533 s each on 16 vCPUs (AMD EPYC, Intel Xeon).", "RPBE relaxation of a bulk crystal, in our DFT code (4 atoms): 18 s on 16 vCPUs (AMD EPYC).", "RPBE single point, in our DFT code, 2 runs (60 to 80 atoms): 545 to 716 s each on 16 vCPUs (Intel Xeon).", "PBEsol single point, in our DFT code (140 atoms): 33 s on one H100.", "RPBE single point, in our DFT code (140 atoms): 34 s on one H100.", "r²SCAN transmission in our DFT code, 3 runs (236 atoms): 105 to 356 s each on one H100.", "PBEsol transmission in our DFT code, 2 runs (236 atoms): 90 to 359 s each on one H100.", "LAK transmission in our DFT code, 2 runs (236 atoms): 121 to 411 s each on one H100."]}